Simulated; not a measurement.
{"formula": "Sc2RhGa", "space_group": "Fm-3m", "property": "plasma frequency and Fermi velocity", "method": {"name": "r²SCAN", "program": "The DFT code and BoltzTraP2 26.3.1", "known_error": "In our tests on 28 metals, its plasma frequencies missed the measured ones by 13% in the median and were mostly too high, most of all in the magnets Fe and FeSn, at 1.7 and 2.6 times the measured."}, "notes": ["BoltzTraP2 interpolated the bands from 256 irreducible k-points. The sums over the Fermi surface are at 300 K, without spin–orbit coupling. The plasma frequency is Drude's, unscreened. All electrons are taken to have one mean free path λ, which isn't calculated. Correlations that make electrons heavier are left out."], "caution": "The crystal's structure or ground state is in some doubt; see the notes after the results.", "values": {"plasma_frequency_eV": 5.34, "rms_fermi_velocity_1e5_m_per_s": 6.25, "resistivity_times_mean_free_path_1e-16_ohm_m2": 11.0}, "structure": {"cell": {"a": 6.562}, "sites": [["Sc", "8c", 0.25, 0.25, 0.25], ["Rh", "4a", 0, 0, 0], ["Ga", "4b", 0.5, 0.5, 0.5]], "relaxed_in": "r²SCAN", "starting_structure": "a calculated one from the Alexandria database"}, "ground_state": {"method": "r²SCAN", "program": "dft", "energy_above_hull_meV_per_atom": 61, "magnetic_order": "none"}, "notes_on_the_results": {"notes": ["On their own k-mesh, these sums have 0.49 states per eV and atom at the Fermi level.", "The remaining notes are on the crystal's structure and ground state.", "Another structure of this formula, one from Alexandria in space group P4/mmm, lies 37 meV per atom below the crystal."]}, "run_times": {"this_property": ["r²SCAN single point with band energies, 5 runs (4 atoms, 9×9×9 k-mesh): from 6 s (bands at 45 k-points) to 12 s (bands at 320 k-points) on 4 vCPUs (Intel Xeon), summing to 41 s.", "BoltzTraP2, band interpolation and Boltzmann transport, 3 runs (4 atoms, 4 bands): from 5 s (45 irreducible k-points) to 6 s (256 irreducible k-points) on 4 vCPUs (AMD EPYC), summing to 16 s.", "Together these used 3.8 vCPU-minutes."]}}